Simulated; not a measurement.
{"property": "core-level binding energies and their shifts (XPS)", "surface": "amorphous Al₂O₃ with 7.2 F per nm²", "species": "EtOH (ethanol), adsorbed whole. Its O is bonded to 1 Al of the surface.", "structure_from": "r²SCAN+rVV10 in our DFT code relaxed it, after a search with a learned potential. It's the lowest structure found in which the adsorbate stays whole, and its reactions, which may lead lower, weren't searched for. In that functional it lies at -1.70 eV from the clean slab and the free adsorbate.", "series": ["Core levels after adsorption of water and the alcohols, ROH, on amorphous Al₂O₃ with 7.2 F per nm², changing the group R", "Core levels after adsorption of ethyl compounds, EtX, on amorphous Al₂O₃ with 7.2 F per nm², changing the head group X", "Core levels after adsorption of EtOH on amorphous Al₂O₃, changing how the surface is ended"], "slab": "The slab was cut from a glass that the learned potential PET-MAD-S 1.6 quenched from the melt, and that r²SCAN+rVV10 relaxed to zero stress. Its lower part is held, and carries three split water molecules. That potential placed the water, and annealed the slab, and r²SCAN+rVV10 then chose among several forms. The top's F atoms took the places of the hydroxyls from four split water molecules. Here its cell has 36 Al, 54 O, 8 F, 12 H and 2 C in all, on 1.11 nm², which makes 0.90 of the added species per nm². This is one patch of 1.1 nm² of one glass, whose sites differ from each other and from other patches'. The clean face is metastable, as a rearranged form of a slab of 103 atoms lies about 1.2 eV lower in r²SCAN+rVV10.", "definition": "A binding energy is the energy that takes one electron out of that atom's core shell, with the other electrons relaxed and the nuclei held, as in the main line of an X-ray photoelectron spectrum (XPS). It counts from the clean face's vacuum level, with the substrate's own lines held where they are on the clean face, as spectra are aligned in practice. A measured spectrum counts from the sample's Fermi level, and so lies several eV lower, so it's the distances between the lines here, the substrate's included, that compare with one. A shift is this line less the other, so that a positive one is a higher binding energy. Its initial-state part is the change in the depth of the shell's Kohn–Sham level without a hole, and its final-state part is the rest, which is negative where the hole is better screened. Satellites, multiplets and vibrations are left out.", "method": "Plane-wave PAW DFT in VASP 6.6.1, in r²SCAN, HSE06 and PBEsol, all on that one structure, with a cutoff of 450 eV, real-space projectors, Gaussian smearing of 0.05 eV, the Γ point, and the Coulomb kernel cut off across the vacuum. The PAW files are Al_GW, O, F, H and C. Each energy is the difference of two self-consistent total energies, with and without the hole (ΔSCF). The hole is spherical and has no spin, and the rest of the core is frozen. The runs have no spin. The electron leaves the slab. Our own classical correction turns the thin slab, with a hole in every cell, into a thick solid with one hole. It treats the hole as a charge in a layered dielectric (after Komsa and Pasquarello, Phys. Rev. Lett. 110, 095505, 2013), whose permittivity is the slab's own answer to a field in r²SCAN. With a hole the bands' fillings are held, with few or no empty bands, so VASP's warnings of too few bands and of their order are expected. The energy is minimised until a step gains under 3 meV, or for at most 16 steps (twice, if those still gain over 30), in PBEsol from the ground state's orbitals, and then in each other functional from the last one's. That aims at the state which grows out of the ground state, though where the hole pulls an empty level down, electrons can drift into it. Charges are Bader's, from critic2, and count the hole's own. They're only a rough guide to a shift, since a hole makes its atom's basin swell, and the border between two atoms of one element moves easily. So a species' gain of Bader electrons overstates what the hole draws from the slab, most of all where its atom is bonded to the surface. A bond here is a distance within about 0.4 Å of the sum of two covalent radii.", "scale": "The calculation gives only differences, so each functional is made to match one measured line of each element, which no shift depends on: O 1s at 539.9 eV in H2O gas (as given by Ozaki et al., 2016); C 1s at 290.84 eV in CH4 gas (as given by Wang and Chong, 2025); Al 2p3/2 at 72.7 eV from the Fermi level in aluminium (as given by Preobrajenski et al., 2021), with HSE06 made to match r²SCAN on AlCl3 gas instead. ", "known_errors": "Our lab check was on OH, water and small molecules on oxides, half of them on TiO₂. r²SCAN missed 14 measured shifts between two lines of one element in one sample by 0.30 eV on average, or 11% of their mean size (HSE06 by 0.31 eV and PBEsol by 0.29 eV), and by 1.1 at most, and had the right sign in 14 of the 14 of 0.2 eV or more. It missed 4 distances between lines of unlike elements by 0.34 eV on average, or 0.16% (HSE06 by 0.26 eV and PBEsol by 0.53 eV), and by 0.5 at most. That met our own marks. It had no case like this one, with such a species on this sort of substrate, so these values' errors may be larger. The scale of Al is set in a metallic crystal, and carries over to other materials less well. On such scales r²SCAN's binding energies of gases were off from measurements by -0.1 to +0.1 eV for Sn, -1.2 to -0.3 eV for Ti, -1.1 to -0.3 eV for Cr, +0.3 to +0.4 eV for Fe and +0.2 to +0.9 eV for Co (at most 0.3%), and no other element was tested. A distance between such a line and another element's has that error too, and shifts between like compounds should be surer. On the molecules by which we chose the PAW files, r²SCAN's shifts differed on average from those of all-electron PySCF, whose whole core relaxes, by 0.03 eV for O (2%; 8 molecules; 0.05 eV in the final-state part alone), 0.05 eV for C (1%; 10 molecules; 0.03 eV in the final-state part alone) and 0.15 eV for Al (6%; 6 molecules; 0.09 eV in the final-state part alone). In tests on a few insulators and semiconductors, a line moved by 0.03 eV on average and 0.16 at most with the holes twice as far apart, at the same coverage (21 holes, in PBEsol); by 0.03 eV on average and 0.10 at most with a thicker slab (9 holes, in PBEsol); by 0.01 eV on average and 0.08 at most with a finer k-mesh (15 holes, in PBEsol); by 0.03 eV on average and 0.13 at most with a cutoff of 600 eV and exact projectors (9 holes, in r²SCAN). Between our thin slabs of one compound, the distance of the substrate's own lines from each other varies by up to about 0.4 eV (0.7 in SrTiO₃). No shift of a surface species from a free molecule was checked against measurements, and such a one also has the error of the face's vacuum level. The lines are for this coverage, and include the field of the species in the other cells. In three PBEsol tests outside metals, a quarter of the coverage moved a line by 0.14 to 0.37 eV, or 14 to 27% of the species' change to the vacuum level. A line also depends on its structure: bonds 0.02 Å shorter moved one molecule's Hf 4f by 0.22 eV.", "substrate": {"about": "Its own lines are of a hole on one atom near the clean slab's middle, which is only 5 Å under its outermost atoms, moved by their initial-state shifts to the mean of that element's atoms there.", "binding_energy_eV": {"Al 2p3/2": {"r²SCAN": 81.18, "HSE06": 81.2, "PBEsol": 80.92}, "O 1s": {"r²SCAN": 537.72, "HSE06": 537.72, "PBEsol": 537.74}}, "standard_deviation_of_those_atoms'_levels_in_r²SCAN_eV": {"Al": 0.41, "O": 0.36}, "electronic_permittivity_in_the_slab's_middle_in_r²SCAN": 2.7, "change_of_the_vacuum_level_from_the_clean_face's_in_r²SCAN_eV": -1.06}, "lines": [{"line": "O 1s", "atom": "O1", "which_is": "O in EtOH, bonded to H and C, and to Al of the surface", "atoms_like_it_with_itself": 1, "bond_lengths_ang": {"H": [0.96], "C": [1.48], "surface Al": [1.91]}, "height_over_the_clean_face's_outermost_heavy_atom_ang": 0.1, "binding_energy_eV": {"r²SCAN": 541.07, "HSE06": 541.09, "PBEsol": 541.04}, "shifts": [{"from": "the substrate's own line", "eV": {"r²SCAN": 3.35, "HSE06": 3.37, "PBEsol": 3.3}, "initial-state_part_in_r²SCAN_eV": 2.25, "final-state_part_in_r²SCAN_eV": 1.1}, {"from": "free EtOH's O bonded to H and C", "eV": {"r²SCAN": 2.31, "HSE06": 2.33, "PBEsol": 2.21}, "initial-state_part_in_r²SCAN_eV": 3.46, "final-state_part_in_r²SCAN_eV": -1.15}], "in_r²SCAN": {"bader_charge_without_and_with_the_hole_e": [-1.25, -0.78], "species'_gain_of_bader_electrons_with_the_hole": 0.1, "correction_for_the_hole's_images_already_included_eV": 3.02}}, {"line": "C 1s", "atom": "C2", "which_is": "C in EtOH, bonded to 2 H, O and C", "atoms_like_it_with_itself": 1, "bond_lengths_ang": {"H": [1.09, 1.09], "O": [1.48], "C": [1.5]}, "height_over_the_clean_face's_outermost_heavy_atom_ang": 0.9, "binding_energy_eV": {"r²SCAN": 293.55, "HSE06": 293.63, "PBEsol": 293.46}, "shifts": [{"from": "free EtOH's C bonded to 2 H, O and C", "eV": {"r²SCAN": 1.2, "HSE06": 1.25, "PBEsol": 1.11}, "initial-state_part_in_r²SCAN_eV": 2.03, "final-state_part_in_r²SCAN_eV": -0.83}], "in_r²SCAN": {"bader_charge_without_and_with_the_hole_e": [0.39, -0.6], "species'_gain_of_bader_electrons_with_the_hole": 0.09, "correction_for_the_hole's_images_already_included_eV": 3.11}}, {"line": "C 1s", "atom": "C3", "which_is": "C in EtOH, bonded to 3 H and C", "atoms_like_it_with_itself": 1, "bond_lengths_ang": {"H": [1.09, 1.09, 1.09], "C": [1.5]}, "height_over_the_clean_face's_outermost_heavy_atom_ang": 0.9, "binding_energy_eV": {"r²SCAN": 291.58, "HSE06": 291.62, "PBEsol": 291.53}, "shifts": [{"from": "free EtOH's C bonded to 3 H and C", "eV": {"r²SCAN": 0.85, "HSE06": 0.88, "PBEsol": 0.77}, "initial-state_part_in_r²SCAN_eV": 1.69, "final-state_part_in_r²SCAN_eV": -0.84}], "in_r²SCAN": {"bader_charge_without_and_with_the_hole_e": [0.02, -1.12], "species'_gain_of_bader_electrons_with_the_hole": 0.06, "correction_for_the_hole's_images_already_included_eV": 3.13}}, {"line": "Al 2p3/2", "atom": "Al4", "which_is": "surface Al bonded to F and 4 O, and to O of the species", "atoms_like_it_with_itself": 1, "bond_lengths_ang": {"F": [1.82], "O": [1.84, 1.88, 1.93, 2.11], "species O": [1.91]}, "height_over_the_clean_face's_outermost_heavy_atom_ang": -1.7, "binding_energy_eV": {"r²SCAN": 81.89, "HSE06": 81.89, "PBEsol": 81.57}, "shifts": [{"from": "the substrate's own line", "eV": {"r²SCAN": 0.71, "HSE06": 0.69, "PBEsol": 0.65}, "initial-state_part_in_r²SCAN_eV": 0.53, "final-state_part_in_r²SCAN_eV": 0.18}], "in_r²SCAN": {"bader_charge_without_and_with_the_hole_e": [2.53, 2.99], "correction_for_the_hole's_images_already_included_eV": 2.73}}], "agreement_of_the_functionals": {"shifts_whose_sign_they_agree_on": 5, "shifts_whose_sign_they_disagree_on": 0, "their_mean_span": "0.10 eV, or 6% of the shifts' mean size"}, "clean_face's_top_atoms'_binding_energies_in_r²SCAN_eV": ["Al bonded to 2 F and 2 O, 1.0 Å deep: 81.18", "Al bonded to 2 F and 2 O, 2.4 Å deep: 81.94", "O bonded to 3 Al, 2.1 Å deep: 537.58", "O bonded to 3 Al, 2.3 Å deep: 538.76", "Al bonded to 2 F and 3 O, 1.5 Å deep: 81.08", "Al bonded to F and 4 O, 2.0 Å deep: 82.10", "Al bonded to 4 O and 2 F, 2.7 Å deep: 81.97", "Al bonded to 4 O, 2.9 Å deep: 80.53", "Al bonded to 4 O, 2.7 Å deep: 81.53"], "structure": {"about": "In Å, with z along the outward normal. The atoms with lines are numbered, and the rest of the species and the slab's nearest atoms follow.", "cell_ang": [[10.363, 0.0, 0.0], [-0.074, 10.699, 0.0], [0.0, 0.0, 24.0]], "atoms": ["O1 0.00 0.00 0.00", "C2 -0.05 1.23 0.83", "C3 -1.42 1.84 0.82", "Al4 0.51 -0.11 -1.84", "H -2.18 1.14 1.19", "H -1.70 2.18 -0.18", "H -1.42 2.71 1.47", "H 0.69 1.89 0.39", "H 0.28 0.93 1.82", "H -0.71 -0.60 0.26", "F 1.88 0.98 -1.38", "O -0.99 -1.12 -2.21", "O 1.56 -1.68 -1.83", "O -0.66 1.30 -2.44", "O 1.46 0.14 -3.71", "F 1.03 4.13 -0.45", "Al -2.00 0.19 -2.87", "F -3.70 3.50 -1.55", "Al 2.81 1.19 -2.89", "Al 2.39 -1.48 -3.51", "Al -0.52 -2.59 -3.03", "Al -0.09 2.72 -3.29", "O -3.67 0.75 -2.38", "O 0.89 -2.52 -4.12", "O -0.55 4.23 -2.56", "O 3.77 -0.34 -2.76", "O 1.69 2.75 -3.29", "Al -4.38 2.36 -2.51", "Al 2.26 -3.14 -1.09"]}, "run_times": ["the ground state of a slab in VASP, in PBEsol and then r²SCAN and then HSE06, with its answer to a field (112 atoms): 871 s on 16 vCPUs (AMD EPYC).", "a core hole of a slab in VASP, in PBEsol and then r²SCAN and then HSE06, 4 runs (112 atoms): 307 to 515 s each on 16 vCPUs (AMD EPYC)."]}